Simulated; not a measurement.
{"formula": "MgNi2RhB", "space_group": "P4/mmm", "property": "Bader charges", "method": {"name": "r²SCAN, with Bader's analysis of the density", "program": "our DFT code", "known_error": "In our tests on over 100 crystals, our DFT code's and VASP's mean charges of an element differed by 0.01 e in the median, and by about 0.3 e at most, in perchlorates, where our DFT code's match a calculation with all the electrons."}, "notes": ["A Bader charge is not an oxidation state: in a salt it's usually smaller, and in an alloy it also counts how the atoms share the space.", "Our own script averages the atoms' charges, and gives any maximum of the density on a bond between two like atoms of a non-metal or metalloid to those atoms.", "Electrons between the atoms, as in an electride, count as an atom's unless the density has a maximum there."], "structure": {"cell": {"a": 3.84, "c": 4.04}, "sites": [["Mg", "1a", 0, 0, 0], ["Ni", "2e", 0, 0.5, 0.5], ["Rh", "1c", 0.5, 0.5, 0], ["B", "1d", 0.5, 0.5, 0.5]], "relaxed_in": "r²SCAN", "starting_structure": "a calculated one from the Alexandria database"}, "values": {"mean_charges_e": {"Mg": 1.61, "Ni": -0.25, "Rh": -0.85, "B": -0.26}, "mean_basin_volumes_Å3": {"Mg": 5.5, "Ni": 13.8, "Rh": 19.5, "B": 6.9}}, "ground_state": {"method": "r²SCAN", "program": "our DFT code", "energy_above_hull_meV_per_atom": 50, "magnetic_order": "none"}, "run_times": {"this_property": ["Our DFT code, r²SCAN single point with Bader charges (5 atoms, 1,452 k-points): 33 s on 4 vCPUs (Intel Xeon)."]}}